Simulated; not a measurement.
{"formula": "FeCo", "space_group": "Amm2", "property": "electric field gradients and quadrupole couplings", "method": {"name": "r²SCAN", "program": "dft", "known_error": "In our tests on 74 crystals, none a known magnet or with a U, 83 quadrupole couplings lay typically 10% from the measured ones, but small ones can be far off, and in four salts with nearly degenerate d orbitals Fe's Mössbauer splittings were mostly 1.6 to 3 times too large."}, "notes": ["The gradients are for atoms at rest. Vzz is the tensor's principal value of largest size. A coupling is the size of eQVzz/h, for the isotope's tabulated quadrupole moment Q (Stone, IAEA, INDC(NDS)-0833, 2021). A site's number counts its element's sites in the structure's order.", "The gradients are those of the magnetic state, whose order, uneven filling of the orbitals or slight distortion can give a site a gradient or an asymmetry that the structure's symmetry forbids. Where it makes a site's atoms differ, the largest is given. An NQR line leaves out the hyperfine field of that order, which would split it.", "The remaining notes are on the crystal's structure and ground state.", "r²SCAN puts the magnetic metals Cr, Fe and Co too low in energy beside many of their compounds, so one that has been made can seem unstable, most of all where that element is among its competing phases.", "r²SCAN can give a metal moments that are too large, or that the real one lacks, and can choose the wrong order."], "caution": "Some of these results are doubtful; see the notes after them.", "structure": {"cell": {"a": 3.998, "b": 3.997, "c": 8.541}, "sites": [["Fe", "2a", 0, 0, 0], ["Fe", "2a", 0, 0, 0.3275], ["Fe", "2b", 0.5, 0, 0.5029], ["Co", "2a", 0, 0, 0.6661], ["Co", "2b", 0.5, 0, 0.1679], ["Co", "2b", 0.5, 0, 0.836]], "relaxed_in": "r²SCAN", "starting_structure": "a calculated one from the Alexandria database"}, "values": {"sites": {"Fe1": {"Vzz_1e21_V_per_m2": 0.73, "asymmetry": 0.22}, "Fe2": {"Vzz_1e21_V_per_m2": -0.81, "asymmetry": 0.94}, "Fe3": {"Vzz_1e21_V_per_m2": -0.66, "asymmetry": 0.04}, "Co1": {"Vzz_1e21_V_per_m2": 0.7, "asymmetry": 0.6, "Vzz_axis": "along a", "isotope": "59Co", "quadrupole_coupling_size_MHz": 7.09, "highest_NQR_line_MHz": 1.46}, "Co2": {"Vzz_1e21_V_per_m2": 0.48, "asymmetry": 0.95, "Vzz_axis": "along b", "isotope": "59Co", "quadrupole_coupling_size_MHz": 4.92, "highest_NQR_line_MHz": 0.952}, "Co3": {"Vzz_1e21_V_per_m2": -0.47, "asymmetry": 0.95, "Vzz_axis": "along a", "isotope": "59Co", "quadrupole_coupling_size_MHz": 4.79, "highest_NQR_line_MHz": 0.928}}}, "ground_state": {"method": "r²SCAN", "program": "dft", "energy_above_hull_meV_per_atom": 76, "magnetic_order": "ferromagnetic"}, "notes_on_the_results": {"notes": ["By Löwdin's projections, Co1's d orbitals hold 7.75 electrons, and dxy + dx²−y² − (dxz + dyz)/2 − dz² is +0.02, with z along the axis of Vzz; Co2's d orbitals hold 7.76 electrons, and dxy + dx²−y² − (dxz + dyz)/2 − dz² is +0.01, with z along the axis of Vzz; Co3's d orbitals hold 7.73 electrons, and dxy + dx²−y² − (dxz + dyz)/2 − dz² is −0.01, with z along the axis of Vzz. These counts move charge from anions to cations, so they compare only between sites with like neighbours, and to about 0.03 electron. A positive imbalance makes Vzz more positive, but uneven p orbitals, which aren't counted, often outweigh it.", "At Fe1, Fe2 and Fe3, a coarser mesh of k-points may change the gradient by up to a quarter, or by 0.04 × 10²¹ V/m² where it is small.", "Where the asymmetry is near 1, Vzz's sign and axis say little.", "The remaining notes are on the crystal's structure and ground state.", "The crystal lies 76 meV per atom above another structure of this formula, a measured one (COD 9004229) in space group Pm-3m."]}, "run_times": {"this_property": ["r²SCAN single point with electric field gradients, 2 runs (6 atoms, spin-polarised): 1.7 min (2,808 k-points) and 3.8 min (6,528 k-points) on 16 vCPUs (Intel Xeon).", "r²SCAN single point (6 atoms, 1,440 k-points, spin-polarised): 27 s on 16 vCPUs (AMD EPYC).", "Together these used 95 vCPU-minutes."]}}